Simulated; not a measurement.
{"formula": "Rb2BaFeO4", "space_group": "I-4", "property": "refractive index and optical absorption", "method": {"name": "r²SCAN+U by independent particles, moved to HSE06's gap, without excitons, local fields, phonons or spin–orbit coupling", "program": "dft", "known_error": "We have no test on magnets, and in our tests on 54 other crystals with direct gaps over 1.2 eV, it missed the refractive index measured below the gap by 3% on average."}, "notes": ["In a magnet one shift for all transitions is crude, and those within an ion's own shell, which colour many such crystals, are missing.", "The onsets share the error of HSE06's gap. In our tests on 44 magnetic insulators of 3d metals, HSE06 missed the measured gap, mostly an edge of absorption, by 0.7 eV on average, and was usually too wide.", "The remaining notes are on the crystal's structure and ground state.", "In our tests on oxides, the gap in r²SCAN with a U missed measured ones by 0.5 eV on average, and was about as often too wide as too narrow.", "r²SCAN+U can choose the wrong magnetic order, or give one to a crystal that really has none."], "caution": "Some of these results are doubtful; see the notes after them.", "structure": {"cell": {"a": 6.383, "c": 7.731}, "sites": [["Rb", "2a", 0, 0, 0], ["Rb", "2c", 0, 0.5, 0.25], ["Ba", "2b", 0, 0, 0.5], ["Fe", "2d", 0, 0.5, 0.75], ["O", "8g", 0.17, 0.3005, 0.6629]], "relaxed_in": "r²SCAN+U (U = 2.5 eV on Fe)", "starting_structure": "a calculated one from the Alexandria database"}, "values": {"refractive_index_at_long_wavelengths": 1.86, "electronic_permittivity": 3.47, "refractive_index_at_589_nm": 1.94, "refractive_index_at_589_nm_by_polarisation": {"across c": 2.02, "along c": 1.78}, "birefringence_at_long_wavelengths": 0.19, "birefringence_at_589_nm": 0.241, "abbe_number": 11, "onset_of_direct_absorption_at_1_per_μm_eV": 3.0, "onset_above_band_gap_eV": 0.1, "onset_of_direct_absorption_at_10_per_μm_eV": 3.06, "direct_absorption_at_589_nm_per_μm": 0, "efficiency_of_an_ideal_solar_cell_0.5_μm_thick_by_direct_absorption_percent": 4.4}, "ground_state": {"method": "r²SCAN+U", "program": "dft", "energy_above_hull_meV_per_atom": 68, "magnetic_order": "antiferromagnetic"}, "notes_on_the_results": {"notes": ["Every transition is moved up by 1.24 eV, which makes the least direct gap 3.00 eV, as in HSE06. The band gap in HSE06 is 2.90 eV, and without phonons nothing is absorbed between the two.", "The transition across r²SCAN+U's least direct gap is weak: its Kane energy 2|p|²/m is 0.05 eV, as a mean over polarisations (0.07 across c and 0.00 along c). No transition at that point up to 3.0 eV higher has a mean Kane energy of 1 eV. But absorption is strong just above that gap, so the transition across the least direct gap doesn't describe the edge.", "Some polarisation reaches 1 per μm at 3.00 eV, and at 3.17 eV all of them do, a spread of 0.17 eV. By axis, it is first reached at 3.00 eV across c and 3.17 eV along c.", "Up to 10 eV, the mean ε₂, smoothed by 0.1 eV, has 6 peaks, of which the lowest in energy and the most prominent are 1.4 at 3.2 eV, 3.4 at 5.2 eV, 3.1 at 6.2 eV and 4.2 at 7.7 eV.", "Sunlight (AM1.5G) offers 2.4 mA/cm² above the band gap of 2.90 eV, of which a film 500 nm thick on a mirror, with no reflection at its front, absorbs 1.8 by direct transitions. With only the radiative loss of a perfect absorber with that gap, a film's efficiency would be 4.4%.", "The order of its spins splits polarisations that the given structure makes alike, so the spread of the onsets is unsure, and the birefringence may owe something to that order."]}, "run_times": {"this_property": ["HSE06 single point with band energies (16 atoms, 24 k-points, bands at 5 k-points, spin-polarised): 57 s on 16 vCPUs (Intel Xeon).", "r²SCAN+U single point with independent-particle optics (16 atoms, 128 k-points, 32-point k-mesh for the optics, 149 bands, k·p interpolation between the k-points, spin-polarised): 2.2 min on 16 vCPUs (Intel Xeon).", "r²SCAN+U single point with independent-particle optics (16 atoms, 128 k-points, 1 k-point for the optics, 46 empty bands, spin-polarised): 2.4 min on 16 vCPUs (Intel Xeon).", "Together these used 89 vCPU-minutes."]}}